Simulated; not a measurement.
{"formula": "YSc2N3", "space_group": "P-3m1", "property": "point defect", "of": {"defect": "interstitial H"}, "method": {"name": "DD-RSH-CAM supercell at one k-point, with the atoms held where r²SCAN left them after a search in PBEsol, and corrected for its size", "program": "VASP 6.6.1, with our DFT code for the band gap and the permittivities, and pydefect 0.10.1 for the correction", "known_error": "Hydrogen's levels were 0.13 eV from measured ones on average in eight semiconductors."}, "notes": ["Charges from +1 to −1 were calculated, in a supercell of 54 atoms whose images lie 9.8 Å apart. There, at one mean-value k-point, away from Γ, VASP relaxed twelve defect structures with PBEsol, and then, with r²SCAN, the best at each charge that the defect held. A relaxation stops, often at its first step in the second functional, once it is predicted to gain under 4 meV more in the first or 8 meV in the second, and that gain is counted. One that runs out of steps may have up to 50 meV left. The size correction (after Kumagai and Oba) uses a static permittivity of 59.", "Only its likeliest places were calculated, so a lower one may have been missed. Only the nearest neighbours are listed, so longer bonds may be left out.", "A shallow level's depth isn't the hybrid's own, since the model takes its mass and permittivity from the study in r²SCAN."], "caution": "Some of these results are doubtful; see the notes after them.", "structure": {"cell": {"a": 3.278, "c": 8.029}, "sites": [["Y", "1a", 0, 0, 0], ["Sc", "2d", "1/3", "2/3", 0.3404], ["N", "1b", 0, 0, 0.5], ["N", "2d", "1/3", "2/3", 0.8198]], "relaxed_in": "r²SCAN", "starting_structure": "a calculated one from the Open Quantum Materials Database"}, "values": {"host_band_gap_eV": 0.92, "stable_charges": [1, 0], "transition_levels": [{"charges": "+1/0", "above_valence_band_eV": 0.92, "below_conduction_band_eV": 0.0, "kind": "shallow donor"}]}, "ground_state": {"method": "r²SCAN", "program": "our DFT code", "energy_above_hull_meV_per_atom": 54, "magnetic_order": "none"}, "notes_on_the_results": {"notes": ["VASP then ran DD-RSH-CAM on two of the defect's structures and on the perfect cell, with the atoms held. Those are the states that were stable in r²SCAN or might become so, and the hybrid hasn't tested any other charge. The valence-band top is the perfect cell's highest level, moved by r²SCAN's step from its k-point to the true top, and the gap of 0.9 eV is DD-RSH-CAM's by our DFT code. DD-RSH-CAM's share of exact exchange falls from 100% at short range to 10% at long range, which is the inverse of the crystal's electronic permittivity, and is half way between at 0.3 Å.", "As the Fermi level rises through the gap, the defect's charge goes from +1 to 0. (+1/0) is shallow: no deeper state of its electron was found, and a hydrogen-like model with a calculated band mass of 0.24 free-electron masses binds it by under 0.01 eV. No negative state was found to be stable in the gap.", "Counting from the valence-band top, the study from r²SCAN's energies, in HSE06's gap of 0.9 eV, has (+1/0) shallow, under 0.01 eV from the conduction-band bottom by a hydrogen-like model.", "At a charge of +1, it has 1 N at 1.02 Å.", "In DD-RSH-CAM some of the charge is in a band at a charge of 0, so that state is left out.", "These further numbers aren't settled. A state at a charge of 0 isn't counted, since some of the charge is in a band. If it is counted, then by DD-RSH-CAM's own states, at +1 and 0, (+1/0) lies 1.05 eV inside the conduction band. The energy of so spread an electron depends on the cell. At its one k-point, the perfect crystal's lowest empty level lies 1.40 eV above the conduction-band bottom, and the electron gains up to 0.21 eV by exchange with itself.", "The remaining notes are on the crystal's structure and ground state.", "In r²SCAN, a gap as narrow as this crystal's is often half the real one, or less."]}, "run_times": {"this_property": ["Our DFT code, r²SCAN DFPT permittivity and Born charges with their ground state (6 atoms, 400 k-points, 1,176-point k-mesh for the density and further k-points of its own for the field's response): 17 s on 16 vCPUs (AMD EPYC).", "Our DFT code, RPA@r²SCAN dielectric matrix at one q-point with its ground state (6 atoms, 9 k-points, 671 empty bands, 150 eV screening cutoff): 7 s on 4 vCPUs (AMD EPYC).", "Our DFT code, DD-RSH-CAM single point (6 atoms, 243 k-points): 18 s on 16 vCPUs (AMD EPYC).", "Our DFT code, DD-RSH-CAM's screened stand-in single point with band energies (6 atoms, 243 k-points, bands at 1 k-point): 28 s on 16 vCPUs (AMD EPYC).", "Our DFT code, r²SCAN single point (6 atoms, 144 k-points): 7 s on 4 vCPUs (Intel Xeon Platinum 8488C).", "Our DFT code, HSE06 single point with band energies (6 atoms, 243 k-points, bands at 1 k-point): 19 s on 16 vCPUs (AMD EPYC).", "Our DFT code, r²SCAN single point with band energies (6 atoms, 243 k-points, bands at 4 k-points): 4 s on 4 vCPUs (Intel Xeon 6975P-C).", "Our DFT code, r²SCAN DFPT Γ-point phonons, permittivity and Born charges with their ground state (6 atoms, 400 k-points, 1,176-point k-mesh for the density and further k-points of its own for the field's response): 26 s on 16 vCPUs (AMD EPYC).", "pydefect, finite-size charge corrections, 13 runs: 2 to 3 s each on 4 vCPUs, summing to 28 s.", "Its runs, timed or not, include those on the perfect crystal, and the semilocal search for the defect's structures."]}}